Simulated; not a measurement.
{"material": "amorphous SiO₂/largely crystalline HfO₂ with an oxide layer of 75% Ti and 25% Hg", "family": "dipole layers between amorphous silica and largely crystalline hafnia", "design": {"dopant": "Ti", "codopant": "Hg", "share": 25}, "added_cations_1e14_per_cm2": {"Hg": 1.81, "Ti": 5.44}, "method": "Learned potentials made this structure. NEP89 quenched the two films, and PET-MAD relaxed them, and then, with every mass set to 25 u, melted the middle of the stack at 5000 K, held it at 3200 K for 4.5 ps, cooled it to 1400 K in 9 ps and then to 100 K, and relaxed it. r²SCAN at 500 eV (PAW, Γ point, dipole correction) then relaxed it for up to 12 steps, towards 0.12 eV/Å. Atoms tagged 0 stayed where the potentials put them, and those tagged 2 moved as one body. The undoped stacks' and crystalline oxides' values were calculated beforehand in the DFT code, with the same PAW files. A threshold shift is the vacuum step of a blank, which is the same stack with a layer of HfO₂, less this stack's.", "check_against_measurements": "This method missed its check: for six elements, differences between mean shifts were 0.32 V off, where 0.25 was allowed and predicting no change gives 0.44. That supports a large change's direction, and not its size. The other quantities are unchecked. No measured shift was compared for Hg. Measured with Ti alone, in other stacks: about +0.25 V for 1 nm of its oxide (Maeng et al., Applied Physics Letters 96, 082905, 2010).", "limits": "There is no silicon channel, gate metal or fixed charge, and the layer was put at the interface by hand. The potentials have no explicit long-range electrostatics. PET-MAD's energies favour large dipoles more than r²SCAN's do, so it probably exaggerates differences between layers. The slab's free faces can set its gap. The melt's height is fixed by an assumed volume for each oxide, which the added thickness mostly repeats.", "note": "This is one small glass. Its step scatters from glass to glass by 0.6 to 1.2 V, depending on the layer, so only the mean of many is a prediction. A state's shares are as the DFT code divides it among the atoms, and another division would give other shares.", "zero_of_the_shifts": "The blank only adds HfO₂ to HfO₂, which should shift nothing, yet its vacuum step lies 0.26 ± 0.05 V from that of the stack with no layer, for an unknown cause. So the zero of these shifts is unsure by about that much, and those from the blank were mostly more negative than the measured ones.", "threshold_shift_of_all_cells_V": {"mean": -0.39, "standard_error": 0.068, "cells": 112, "mean_from_the_stack_with_no_layer": -0.12}, "r2SCAN": {"vacuum_step_hafnia_less_silica_eV": -1.188, "slab_gap_eV": 2.073, "highest_filled_state_shares": {"O": 0.95, "Si": 0.0, "Hf": 0.05, "Ti": 0.0, "Hg": 0.0}, "lowest_empty_state_shares": {"O": 0.43, "Si": 0.02, "Hf": 0.01, "Ti": 0.06, "Hg": 0.48}, "threshold_shift_V": -0.227, "largest_force_left_eV_per_angstrom": 1.083, "dopants": {"Hg": {"effective_coordination_number": 2.05, "oxygen_bond_angstrom": 2.017, "share_of_its_oxygens_on_Si": 0.75, "share_of_its_oxygens_on_Hf": 0.25}, "Ti": {"effective_coordination_number": 4.17, "oxygen_bond_angstrom": 1.859, "share_of_its_oxygens_on_Si": 0.24, "share_of_its_oxygens_on_Hf": 0.68}}, "Si_O_Si_bridges": 43, "oxygens_on_one_Si": 10, "O_O_bonds": 0}, "structure_from_the_learned_potentials": {"cell_angstrom": [10.5, 10.5, 29.0], "elements": "O O O O O Si Si O Si Si Si O Si Si O O O Si O Si Si O O Si Si Si O O O O O Si O O O O O O O O Si O O O Si O O O O O O O O Si O O O Si Si O Si Si Si O Si O Si O O O O O Hf O O O Hf O Hf O O O O O O O Hf O O O Hf Hf O O O O Hf O O O O O O Hf Hf O Hf O Hf O O Hf O O Hf Hf O O Hf O Hf O Hf O Hf O Hf O O Hf O Hf O O Hf O O O O O O O Hf Hf O O Ti Ti O O O Ti Ti O O Hg O O O Hg Ti Ti O O O O", "tags": "1010110000001111001011010011000100110011101000010101110010110100101101102112222212121122122122212121111111122221112221122112111222121212212112111111111111111111111111", "positions_angstrom": [[10.011, 7.496, 10.803], [6.463, 9.793, 5.224], [8.195, 6.052, 12.09], [7.145, 3.904, 5.604], [5.218, 6.152, 16.408], [9.341, 0.819, 8.983], [5.062, 9.721, 6.062], [4.737, 3.018, 6.147], [2.286, 0.317, 6.141], [1.471, 7.931, 7.41], [6.609, 5.971, 8.496], [3.157, 4.156, 7.877], [2.037, 5.314, 11.819], [9.587, 5.964, 11.244], [1.256, 8.147, 8.993], [2.967, 4.068, 12.312], [5.326, 6.929, 8.122], [5.747, 4.28, 6.339], [2.426, 6.468, 12.852], [3.699, 2.698, 7.337], [0.405, 8.748, 10.225], [4.722, 2.481, 11.266], [3.79, 0.089, 5.505], [4.551, 3.63, 12.441], [8.681, 3.822, 6.172], [6.807, 9.943, 8.491], [9.944, 10.002, 9.75], [4.019, 9.158, 12.036], [4.597, 8.189, 5.952], [6.177, 4.528, 7.89], [0.676, 4.201, 8.516], [3.809, 1.914, 10.037], [8.748, 3.639, 7.792], [8.982, 10.395, 5.284], [0.38, 5.239, 11.954], [6.665, 5.981, 10.075], [1.889, 9.407, 6.853], [8.011, 6.479, 7.776], [9.74, 2.232, 9.72], [7.71, 0.786, 8.883], [2.154, 4.198, 9.151], [4.516, 2.015, 8.556], [2.643, 0.889, 12.636], [9.978, 0.842, 7.5], [9.97, 1.032, 5.885], [5.452, 10.163, 7.601], [8.366, 7.775, 5.461], [2.437, 2.808, 9.938], [2.732, 6.909, 7.158], [1.452, 9.35, 11.308], [0.962, 0.732, 5.277], [0.095, 9.085, 16.389], [3.373, 0.374, 10.228], [10.421, 9.167, 14.815], [9.45, 2.54, 5.525], [2.49, 1.681, 7.015], [5.817, 7.266, 12.312], [7.912, 9.303, 5.802], [4.999, 8.439, 13.101], [6.522, 9.134, 9.831], [9.066, 6.73, 6.516], [6.595, 6.007, 11.686], [4.341, 6.862, 6.812], [4.889, 5.607, 5.908], [2.847, 10.16, 11.595], [9.337, 5.275, 5.834], [9.722, 3.736, 9.062], [5.716, 4.722, 12.124], [0.046, 7.358, 6.846], [2.329, 5.432, 10.2], [9.229, 4.91, 10.044], [7.828, 9.237, 7.436], [9.542, 9.364, 22.237], [0.957, 4.267, 18.903], [9.243, 7.688, 18.146], [0.155, 0.614, 21.957], [6.873, 7.613, 23.328], [5.722, 2.364, 23.767], [4.283, 2.362, 22.247], [2.914, 9.355, 23.709], [9.337, 9.241, 20.147], [0.47, 5.864, 23.773], [6.775, 6.172, 18.681], [5.723, 5.867, 23.767], [4.201, 9.352, 20.215], [2.361, 6.676, 15.965], [6.874, 4.114, 23.333], [2.913, 5.858, 23.721], [9.98, 0.446, 18.334], [0.155, 4.112, 21.96], [9.539, 2.364, 22.24], [2.941, 7.891, 19.57], [2.877, 0.612, 21.762], [5.402, 4.112, 21.951], [2.914, 2.354, 23.726], [7.55, 7.493, 15.504], [9.541, 5.864, 22.236], [4.015, 2.349, 20.195], [0.47, 2.361, 23.777], [4.005, 4.062, 17.812], [7.223, 1.515, 18.338], [6.439, 3.824, 16.426], [0.951, 10.351, 14.38], [4.47, 2.976, 15.929], [10.216, 5.851, 18.54], [6.97, 9.47, 19.051], [0.384, 9.048, 18.291], [5.404, 7.61, 21.942], [4.285, 5.86, 22.246], [2.88, 7.6, 21.761], [8.161, 2.367, 23.705], [7.907, 7.68, 19.592], [1.182, 7.143, 18.922], [3.811, 5.71, 19.933], [1.622, 7.609, 23.346], [1.62, 4.109, 23.353], [8.13, 4.114, 21.748], [1.932, 1.956, 18.762], [7.438, 5.62, 16.125], [8.13, 0.618, 21.748], [6.871, 0.614, 23.33], [9.196, 6.01, 20.157], [0.049, 2.397, 18.402], [8.161, 9.364, 23.698], [3.126, 0.515, 19.611], [8.436, 4.875, 14.615], [8.366, 0.515, 19.617], [2.878, 4.101, 21.769], [0.471, 9.361, 23.774], [4.287, 9.36, 22.239], [5.601, 1.425, 16.105], [1.622, 0.61, 23.348], [4.463, 0.53, 18.176], [0.158, 7.614, 21.952], [2.916, 3.859, 19.502], [5.722, 9.364, 23.76], [8.162, 5.868, 23.7], [9.432, 2.297, 20.048], [8.132, 7.612, 21.745], [5.594, 9.145, 16.399], [4.444, 7.458, 18.315], [5.4, 0.614, 21.945], [7.564, 2.079, 16.299], [3.889, 7.942, 16.365], [2.66, 2.147, 15.481], [6.192, 9.454, 13.602], [6.027, 10.465, 17.595], [1.695, 1.455, 14.097], [8.936, 9.535, 14.283], [8.249, 2.374, 14.504], [0.67, 4.821, 14.868], [5.09, 5.756, 18.18], [9.739, 3.654, 14.891], [1.642, 9.614, 19.842], [0.287, 7.723, 14.186], [8.934, 1.133, 12.815], [4.14, 8.037, 14.381], [2.562, 8.934, 17.643], [0.221, 2.466, 13.686], [7.464, 10.084, 11.44], [7.268, 9.184, 15.114], [1.469, 6.397, 14.471], [7.683, 0.031, 16.344], [9.013, 5.149, 17.191], [4.749, 3.254, 13.991], [9.656, 2.718, 16.619]]}, "structure_after_r2SCAN": {"cell_angstrom": [10.5, 10.5, 29.0], "elements": "O O O O O Si Si O Si Si Si O Si Si O O O Si O Si Si O O Si Si Si O O O O O Si O O O O O O O O Si O O O Si O O O O O O O O Si O O O Si Si O Si Si Si O Si O Si O O O O O Hf O O O Hf O Hf O O O O O O O Hf O O O Hf Hf O O O O Hf O O O O O O Hf Hf O Hf O Hf O O Hf O O Hf Hf O O Hf O Hf O Hf O Hf O Hf O O Hf O Hf O O Hf O O O O O O O Hf Hf O O Ti Ti O O O Ti Ti O O Hg O O O Hg Ti Ti O O O O", "tags": "1010110000001111001011010011000100110011101000010101110010110100101101102112222212121122122122212121111111122221112221122112111222121212212112111111111111111111111111", "positions_angstrom": [[9.965, 7.438, 10.794], [6.463, 9.793, 5.224], [8.174, 5.985, 12.114], [7.145, 3.904, 5.604], [5.209, 5.829, 16.339], [9.328, 0.794, 8.986], [5.062, 9.721, 6.062], [4.737, 3.018, 6.147], [2.286, 0.317, 6.141], [1.471, 7.931, 7.41], [6.609, 5.971, 8.496], [3.157, 4.156, 7.877], [2.087, 5.231, 11.778], [9.588, 5.906, 11.268], [1.224, 8.147, 8.992], [2.987, 3.972, 12.302], [5.326, 6.929, 8.122], [5.747, 4.28, 6.339], [2.538, 6.376, 12.795], [3.699, 2.698, 7.337], [0.339, 8.702, 10.216], [4.706, 2.34, 11.281], [3.79, 0.089, 5.505], [4.549, 3.484, 12.463], [8.681, 3.822, 6.172], [6.807, 9.943, 8.491], [9.87, 9.967, 9.785], [3.94, 9.039, 11.952], [4.597, 8.189, 5.952], [6.177, 4.528, 7.89], [0.676, 4.201, 8.516], [3.779, 1.864, 10.021], [8.748, 3.639, 7.792], [8.982, 10.395, 5.284], [0.426, 5.211, 11.959], [6.637, 5.941, 10.088], [1.889, 9.407, 6.853], [8.011, 6.479, 7.776], [9.742, 2.204, 9.714], [7.684, 0.76, 8.957], [2.154, 4.168, 9.134], [4.516, 2.015, 8.556], [2.544, 0.747, 12.719], [9.978, 0.842, 7.5], [9.97, 1.032, 5.885], [5.452, 10.163, 7.601], [8.366, 7.775, 5.461], [2.423, 2.774, 9.924], [2.732, 6.909, 7.158], [1.368, 9.289, 11.324], [0.962, 0.732, 5.277], [-0.418, 8.625, 16.196], [3.302, 0.334, 10.245], [10.279, 8.837, 14.633], [9.45, 2.54, 5.525], [2.49, 1.681, 7.015], [5.694, 7.085, 12.328], [7.912, 9.303, 5.802], [4.789, 8.236, 13.06], [6.626, 9.005, 9.761], [9.066, 6.73, 6.516], [6.582, 5.856, 11.694], [4.341, 6.862, 6.812], [4.889, 5.607, 5.908], [2.751, 10.101, 11.597], [9.337, 5.275, 5.834], [9.725, 3.707, 9.06], [5.754, 4.546, 12.142], [0.046, 7.358, 6.846], [2.377, 5.39, 10.18], [9.229, 4.852, 10.078], [7.828, 9.237, 7.436], [9.447, 8.778, 22.311], [0.925, 3.756, 18.966], [9.222, 7.158, 18.164], [0.06, 0.029, 22.032], [6.778, 7.028, 23.402], [5.627, 1.778, 23.841], [4.187, 1.776, 22.322], [2.819, 8.77, 23.784], [9.231, 8.688, 20.24], [0.375, 5.279, 23.847], [6.694, 5.836, 18.538], [5.627, 5.282, 23.841], [4.074, 8.728, 20.271], [2.408, 6.378, 15.821], [6.779, 3.529, 23.407], [2.818, 5.273, 23.795], [9.951, -0.103, 18.384], [0.06, 3.527, 22.035], [9.444, 1.779, 22.314], [2.787, 7.268, 19.787], [2.782, 0.027, 21.836], [5.307, 3.526, 22.025], [2.818, 1.769, 23.8], [7.606, 7.255, 15.514], [9.446, 5.279, 22.31], [3.972, 1.806, 20.24], [0.375, 1.776, 23.851], [3.942, 3.703, 17.819], [7.194, 1.0, 18.414], [6.458, 3.567, 16.59], [0.78, 10.1, 14.444], [4.451, 2.71, 15.939], [10.236, 5.363, 18.531], [6.961, 8.967, 19.003], [0.378, 8.576, 18.002], [5.308, 7.025, 22.016], [4.19, 5.275, 22.321], [2.785, 7.014, 21.836], [8.066, 1.782, 23.779], [7.925, 7.164, 19.654], [1.232, 6.662, 18.631], [3.727, 5.221, 20.021], [1.527, 7.024, 23.42], [1.525, 3.524, 23.427], [8.035, 3.528, 21.822], [1.921, 1.427, 18.827], [7.385, 5.428, 16.265], [8.035, 0.033, 21.822], [6.776, 0.029, 23.405], [9.176, 5.482, 20.149], [0.03, 1.851, 18.503], [8.066, 8.779, 23.772], [3.059, -0.036, 19.703], [8.324, 4.743, 14.677], [8.359, -0.048, 19.706], [2.782, 3.516, 21.843], [0.376, 8.776, 23.848], [4.192, 8.775, 22.313], [5.549, 1.154, 16.26], [1.527, 0.024, 23.423], [4.434, -0.119, 18.284], [0.063, 7.029, 22.026], [2.896, 3.338, 19.57], [5.627, 8.778, 23.834], [8.067, 5.282, 23.774], [9.397, 1.72, 20.121], [8.037, 7.026, 21.819], [5.583, 8.798, 16.349], [4.051, 7.022, 18.223], [5.305, 0.028, 22.02], [7.508, 1.838, 16.5], [3.67, 7.822, 16.353], [2.684, 1.85, 15.574], [6.059, 9.29, 13.538], [6.027, 10.07, 17.69], [1.597, 1.229, 14.244], [8.826, 9.172, 13.846], [8.071, 2.32, 14.647], [0.621, 4.668, 14.866], [4.945, 5.412, 18.05], [9.654, 3.667, 15.224], [1.609, 9.002, 19.694], [0.286, 7.478, 13.956], [8.743, 0.75, 13.691], [3.977, 7.992, 14.376], [2.208, 8.851, 17.129], [0.162, 2.282, 14.072], [6.849, 9.509, 11.633], [7.094, 8.882, 15.177], [1.476, 6.177, 14.347], [7.695, -0.259, 16.187], [9.15, 4.685, 17.01], [4.737, 3.054, 14.003], [9.575, 2.278, 16.788]]}, "run_times": ["melt and quench of 2 cells with the learned potential PET-MAD, 64 runs (166 atoms): 3,304 to 5,383 s each on 4 vCPUs (AMD EPYC, Intel Xeon).", "r²SCAN relaxation, 123 runs (166 atoms): 114 to 1,283 s each on 16 vCPUs (AMD EPYC, Intel Xeon).", "HSE06 single point, 4 runs (166 atoms): 434 to 530 s each on 16 vCPUs (AMD EPYC)."]}